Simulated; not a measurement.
{"formula": "Ti2Ru3As2", "space_group": "R3m", "property": "surface energy and band edges", "of": {"face": "(0 0 0 1)", "terminations": ["As, with Ru at 1.01 Å beneath it as cut", "Ti, with Ru at 1.02 Å and As at 1.67 Å beneath it as cut"]}, "method": {"name": "r²SCAN on a slab, with HSE06 for the band edges that are marked so", "program": "dft", "known_error": "We haven't tested such a face's values against measurement."}, "notes": ["The surface stress is rough: in our test on one face of a metal, it went from 0.8 to 1.9 N/m with the mesh and the thickness.", "The cut breaks 19.5 Ti–As (2.86 Å), 6.5 Ru–As (2.53 Å) and 6.5 Ti–Ru (2.52 Å) bonds per nm², for the two new faces together.", "The slab's two sides differ, so its energy and stress are their means, and any pair of numbers is in the order of the terminations.", "The slab is bare and stoichiometric. A learned potential (PET-OMat) chose its cut and starting positions, from which r²SCAN relaxed it, with its middle held. A reconstruction may have been missed."], "caution": "Some of these results are doubtful; see the notes after them.", "structure": {"cell": {"a": 4.211, "c": 20.565}, "sites": [["Ti", "3a", 0, 0, 0], ["Ti", "3a", 0, 0, 0.4889], ["Ru", "3a", 0, 0, 0.1227], ["Ru", "3a", 0, 0, 0.6173], ["Ru", "3a", 0, 0, 0.8719], ["As", "3a", 0, 0, 0.2523], ["As", "3a", 0, 0, 0.7403]], "relaxed_in": "r²SCAN", "starting_structure": "a calculated one from the Open Quantum Materials Database", "slab": {"atoms": 21, "thickness_A": 20.6, "surface_cell": {"a": 4.21, "b": 4.21, "gamma": 120.0}}}, "values": {"mean_surface_energy_J_per_m2": 1.6, "ionisation_energy_eV": null, "electron_affinity_eV": null, "mean_tensile_surface_stress_averaged_over_directions_N_per_m": -0.6, "outer_atoms_move_out_from_slab_middle_A": [{"As": -0.2}, {"Ti": -0.16}]}, "ground_state": {"method": "r²SCAN", "program": "dft", "energy_above_hull_meV_per_atom": 29, "magnetic_order": "none"}, "notes_on_the_results": {"notes": ["Once relaxed, the slab seems to have an electric field inside, which tilts its levels from one face to the other. So its levels are unreliable, and aren't given as values.", "The slab has no gap, because its faces have states of their own or charge passes between them. Moments or a larger reconstruction could open a gap and lower the energy.", "The remaining notes are on the crystal's structure and ground state.", "At its size, the gap in r²SCAN is typically 20 to 40% too narrow, by our tests, and can be under half the real one."]}, "run_times": {"this_property": ["The learned potential PET-OMat, first guess at the structure, which DFT may not use (7 atoms): 12 s on 4 vCPUs (AMD EPYC).", "The learned potential PET-OMat, screening and relaxations of candidate slabs, 3 runs (at most 128 atoms): from 54 s (1 face) to 3.6 min (14 faces) on 16 vCPUs (AMD EPYC), summing to 5.5 min.", "r²SCAN single point, 13 runs: from 8 s (14 atoms, 25 k-points, cell with vacuum) to 2.1 min (7 atoms, 1,976 k-points) on 4 vCPUs (AMD EPYC), summing to 10 min.", "r²SCAN single point, 22 runs: from 20 s (21 atoms, 169 k-points, cell with vacuum) to 5.7 min (84 atoms, 56 k-points, cell with vacuum) on 16 vCPUs, summing to 48 min.", "r²SCAN relaxation in a fixed cell (14 atoms, 36 k-points, cell with vacuum, 6 steps): 23 s on 4 vCPUs (AMD EPYC).", "r²SCAN relaxation in a fixed cell, 14 runs (cell with vacuum): from 16 s (14 atoms, 81 k-points, 4 steps) to 6.8 min (84 atoms, 25 k-points, 6 steps) on 16 vCPUs, summing to 29 min.", "HSE06 single point with band energies (7 atoms, 196 k-points, bands at 2 k-points): 53 s on 16 vCPUs (AMD EPYC).", "r²SCAN single point with band energies (7 atoms, 196 k-points, bands at 1 k-point): 8 s on 4 vCPUs (AMD EPYC).", "HSE06 single point, 5 runs (cell with vacuum): from 26 s (14 atoms, 25 k-points) to 7.0 min (56 atoms, 9 k-points) on 16 vCPUs, summing to 18 min.", "Together these used 28 vCPU-hours.", "These runs were for 5 cuts of its faces together."]}}